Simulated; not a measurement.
{"formula": "Mg3ZnBr8", "space_group": "R-3m", "property": "refractive index and optical absorption", "method": {"name": "r²SCAN+rVV10 by independent particles, moved to HSE06's gap, without excitons, local fields, phonons or spin–orbit coupling", "program": "dft", "known_error": "In our tests on 54 crystals with direct gaps over 1.2 eV, it missed the refractive index measured below the gap by 3% on average, while Abbe numbers were about a quarter too high, and absorption near the edge was often only half the measured."}, "notes": ["Local fields would lower the index and the absorption most for light polarised perpendicular to its layers. In our tests on four layered semiconductors, that index less the one within the layers was 0.2 to 0.6 too high, so a large birefringence may be half the real one, and a small one many times too small or of the wrong sign.", "The onsets rest on HSE06's gap, which is too narrow in such halides, and leave out excitons, which lower a real edge and so take back part of that error. In our tests on five, that gap lay from 1.5 eV under the measured edge of absorption to 0.3 above it.", "The remaining notes are on the crystal's structure and ground state.", "The gap of a halide in r²SCAN+rVV10 is typically 25 to 35% too narrow, by our tests."], "caution": "Some of these results are doubtful; see the notes after them.", "values": {"refractive_index_at_long_wavelengths": 1.87, "electronic_permittivity": 3.51, "refractive_index_at_589_nm": 1.91, "refractive_index_at_589_nm_by_polarisation": {"across c": 1.92, "along c": 1.89}, "birefringence_at_long_wavelengths": 0.032, "birefringence_at_589_nm": 0.035, "abbe_number": 36, "onset_of_direct_absorption_at_1_per_μm_eV": 4.67, "onset_above_band_gap_eV": 0.14, "onset_of_direct_absorption_at_10_per_μm_eV": 6.12, "direct_absorption_at_589_nm_per_μm": 0, "efficiency_of_an_ideal_solar_cell_0.5_μm_thick_by_direct_absorption_percent": 0.0}, "structure": {"cell": {"a": 7.606, "c": 18.804}, "sites": [["Mg", "9d", 0.5, 0, 0.5], ["Zn", "3b", 0, 0, 0.5], ["Br", "6c", 0, 0, 0.2466], ["Br", "18h", 0.1643, 0.8357, 0.5793]], "relaxed_in": "r²SCAN+rVV10", "starting_structure": "a calculated one from the Alexandria database"}, "ground_state": {"method": "r²SCAN+rVV10", "program": "dft", "energy_above_hull_meV_per_atom": 14, "magnetic_order": "none"}, "notes_on_the_results": {"notes": ["Every transition is moved up by 0.74 eV, which makes the least direct gap 4.53 eV, as in HSE06. That is also its band gap.", "The transition across r²SCAN+rVV10's least direct gap, at Γ, is weak: its Kane energy 2|p|²/m is 0.88 eV, as a mean over polarisations (0.00 across c and 2.7 along c). The first transition at that point whose mean Kane energy is 1 eV or more lies 0.14 eV higher.", "Some polarisation reaches 1 per μm at 4.58 eV, and at 4.69 eV all of them do, a spread of 0.11 eV. By axis, it is first reached at 4.69 eV across c and 4.58 eV along c.", "Up to 12 eV, the mean ε₂, smoothed by 0.1 eV, has peaks of 2.1 at 6.7 eV, 8.0 at 8.4 eV and 6.9 at 10.4 eV.", "Spin–orbit coupling, which is left out, narrows the least direct gap by 0.16 eV, and may move the onsets by as much.", "The remaining notes are on the crystal's structure and ground state.", "The crystal's relaxation began in space group C2/m with 12 atoms in the primitive cell, and ended within 0.03 Å of the higher symmetry of space group R-3m."]}, "run_times": {"this_property": ["HSE06 single point with band energies (12 atoms, 16 k-points, bands at 3 k-points): 14 s on 16 vCPUs (AMD EPYC).", "r²SCAN+rVV10 single point with independent-particle optics (12 atoms, 60 k-points, 106 bands, k·p interpolation between the k-points): 87 s on 4 vCPUs (Intel Xeon).", "r²SCAN+rVV10 single point with independent-particle optics (12 atoms, 60 k-points, 1 k-point for the optics, 29 empty bands): 60 s on 4 vCPUs (Intel Xeon).", "Together these used 14 vCPU-minutes."]}}